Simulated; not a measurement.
{"formula": "Ti5ON4", "space_group": "Immm", "property": "plasma frequency and Fermi velocity", "method": {"name": "r²SCAN", "program": "The DFT code and BoltzTraP2 26.3.1", "known_error": "In our tests on 28 metals, its plasma frequencies missed the measured ones by 13% in the median and were mostly too high, most of all in the magnets Fe and FeSn, at 1.7 and 2.6 times the measured."}, "notes": ["BoltzTraP2 interpolated the bands from 927 irreducible k-points. The sums over the Fermi surface are at 300 K, without spin–orbit coupling. The plasma frequency is Drude's, unscreened. All electrons are taken to have one mean free path λ, which isn't calculated. Correlations that make electrons heavier are left out."], "structure": {"cell": {"a": 2.994, "b": 4.236, "c": 15.031}, "sites": [["Ti", "2a", 0, 0, 0], ["Ti", "4i", 0, 0, 0.1991], ["Ti", "4i", 0, 0, 0.3939], ["O", "2d", 0.5, 0, 0.5], ["N", "4j", 0.5, 0, 0.0992], ["N", "4j", 0.5, 0, 0.2994]], "relaxed_in": "r²SCAN", "starting_structure": "a calculated one from the Alexandria database"}, "values": {"plasma_frequency_eV": 7.06, "rms_fermi_velocity_1e5_m_per_s": 6.04, "resistivity_times_mean_free_path_1e-16_ohm_m2": 6.18, "lowest_plasma_frequency_eV": 6.52, "highest_plasma_frequency_eV": 7.75, "resistivity_times_mean_free_path_along_best_axis_1e-16_ohm_m2": 5.29, "resistivity_times_mean_free_path_along_worst_axis_1e-16_ohm_m2": 6.91}, "ground_state": {"method": "r²SCAN", "program": "dft", "energy_above_hull_meV_per_atom": 35, "magnetic_order": "none"}, "notes_on_the_results": {"notes": ["The plasma frequency is 7.75 eV along b, 6.85 along a and 6.52 along c, with a root mean square of 7.06.", "The resistivity times λ is 5.29 × 10⁻¹⁶ Ω m² along b, 6.58 along a and 6.91 along c, with a harmonic mean of 6.18."]}, "run_times": {"this_property": ["r²SCAN single point with band energies (10 atoms, 480 k-points, bands at 142 k-points): 13 s on 4 vCPUs (AMD EPYC).", "r²SCAN single point with band energies, 4 runs (10 atoms, 480 k-points): from 7 s (bands at 320 k-points) to 13 s (bands at 927 k-points) on 16 vCPUs (AMD EPYC), summing to 37 s.", "BoltzTraP2, band interpolation and Boltzmann transport, 3 runs (10 atoms, 7 bands): from 10 s (410 irreducible k-points) to 12 s (927 irreducible k-points) on 4 vCPUs (Intel Xeon), summing to 34 s.", "Together these used 13 vCPU-minutes."]}}